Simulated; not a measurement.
{"formula": "V2Au3", "space_group": "P4/nmm", "property": "orbital make-up of the electronic states", "method": {"name": "r²SCAN, with Löwdin's projections of the states", "program": "our DFT code", "known_error": "In our tests on 61 crystals, our DFT code and VASP agreed within 0.05 eV on a centre and 1 point on a share nine times in ten, but another choice of orbitals often changes a share by 10 to 60% of itself, and typically moves a centre by 0.1 eV, or by 0.3 for an early metal's d and 0.7 for a metal's p."}, "notes": ["Our DFT code projects the states on free atoms' orbitals, made orthogonal by Löwdin's method, and our own script averages over energy, so counts and shares are approximate.", "A shell's centre is the mean energy of the middle 80% of its filled states, over all its element's atoms, and its marks are the means around their 10% and 90% points. Its count includes its share of the bonds, so a formally empty shell has one too.", "Energies are from the Fermi level, and states are counted down to −12 eV, or −17 for V 3d. A shell may have gaps between its marks, so its centre is a mean and needn't be a level. Weight in a distant band can pull a mark far out, and the centre too.", "Densities of states are of both spins, and are converged to about 5%, except beside narrow peaks and in dips. Those at the Fermi level are averaged over about 0.1 eV, so beside a steep edge they take in its tail.", "The rest of the states lies in shells that aren't named, such as most elements' outer s, or in no orbital, as between the atoms. Most metals' empty p shells aren't projected on, so their neighbours' counts and shares take in part of that weight.", "These states are calculated without spin–orbit coupling, which would split Au 5d.", "The remaining notes are on the crystal's structure and ground state.", "r²SCAN can give a metal moments that are too large, or that the real one lacks, and can choose the wrong order.", "r²SCAN's large moments on V made several metals' volumes over 5% too large in our tests."], "structure": {"origin_choice": 2, "cell": {"a": 3.374, "c": 14.441}, "sites": [["V", "2c", 0.25, 0.25, 0.0531], ["V", "2c", 0.25, 0.25, 0.6501], ["Au", "2c", 0.25, 0.25, 0.2534], ["Au", "2c", 0.25, 0.25, 0.4468], ["Au", "2c", 0.25, 0.25, 0.856]], "relaxed_in": "r²SCAN", "starting_structure": "a calculated one from the Open Quantum Materials Database"}, "values": {"filled_shells": {"V 3d": {"electrons_per_atom": 3.9, "centre_eV": -1.68, "lower_mark_eV": -5.2, "upper_mark_eV": -0.5}, "Au 5d": {"electrons_per_atom": 9.6, "centre_eV": -5.16, "lower_mark_eV": -6.7, "upper_mark_eV": -3.4}}, "states_at_the_fermi_level_per_eV_per_atom": 0.5, "mean_states_per_eV_per_atom_in_ranges_from_the_fermi_level": {"−1.5 to 0 eV": 0.77, "−0.3 to 0 eV": 0.4, "0 to 0.3 eV": 0.76, "0 to 1.5 eV": 0.73}, "shares_at_the_fermi_level_percent": {"V 3d": 73, "Au 5d": 9, "the rest": 18}, "states_at_the_fermi_level_per_eV_per_atom_of_its_element": {"V 3d": 0.9, "Au 5d": 0.078}}, "ground_state": {"method": "r²SCAN", "program": "our DFT code", "energy_above_hull_meV_per_atom": 33, "magnetic_order": "antiferromagnetic"}, "notes_on_the_results": {"notes": ["Within 1.5 eV of the Fermi level the density of states, per eV and atom and averaged over about 0.1 eV, is highest (1.38) at −0.75 eV. It stays above half of that from −1.38 to −0.63 eV. Within 1.5 eV of the Fermi level it is lowest (0.28) at −0.45 eV."]}, "run_times": {"this_property": ["Our DFT code, r²SCAN single point with density of states (10 atoms, 363 k-points, 1,805-point k-mesh for the density of states, spin-polarised): 7.6 min on 16 vCPUs (Intel Xeon)."]}}